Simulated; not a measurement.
{"formula": "Nb2RuPtSn2", "space_group": "I-42d", "property": "band gap", "method": {"name": "HSE06, without phonons or spin–orbit coupling, but for the values that name the coupling", "program": "dft"}, "notes": ["The change that spin–orbit coupling makes to the gap is from HSE06 made self-consistent with it.", "Coordinates of k are in the reciprocal axes of the conventional cell."], "values": {"band_gap_eV": 1.15, "gap_type": "indirect", "valence_top_at": "zone-boundary point k = (0.5, 0.5, 0)", "conduction_bottom_at": "zone-boundary point k = (0, 0, 1)", "least_direct_gap_eV": 1.23, "least_direct_gap_at": "Γ", "band_gap_with_spin_orbit_eV": 1.12, "least_direct_gap_with_spin_orbit_eV": 1.21}, "structure": {"cell": {"a": 6.215, "c": 12.394}, "sites": [["Nb", "8d", 0.241, 0.25, 0.125], ["Ru", "4a", 0, 0, 0], ["Pt", "4b", 0, 0, 0.5], ["Sn", "8d", 0.7531, 0.25, 0.125]], "relaxed_in": "r²SCAN", "starting_structure": "a calculated one from the Open Quantum Materials Database"}, "ground_state": {"method": "r²SCAN", "program": "dft", "energy_above_hull_meV_per_atom": 0, "band_gap_eV": 0.76, "band_gap_with_spin_orbit_eV": 0.73, "magnetic_order": "none"}, "notes_on_the_results": {"on_the_method": {"known_error": "In our tests on 13 compounds of Ru, Rh or Os without moments, to which it gave under 2.3 eV, HSE06's gap was always wider than the measured one, by 0.35 eV on average."}}, "run_times": {"this_property": ["HSE06 single point with band energies (12 atoms, 75 k-points, bands at 5 k-points): 67 s on 16 vCPUs (AMD EPYC).", "HSE06 single point (12 atoms, 16 k-points): 13 s on 16 vCPUs (AMD EPYC).", "HSE06+SOC single point (12 atoms, 16 k-points): 88 s on 16 vCPUs (AMD EPYC).", "Together these used 45 vCPU-minutes."]}}